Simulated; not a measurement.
{"formula": "Ca2FeO3Cl", "space_group": "P4/nmm", "property": "refractive index and optical absorption", "method": {"name": "r²SCAN+U by independent particles, moved to HSE06's gap, without excitons, local fields, phonons or spin–orbit coupling", "program": "dft", "known_error": "We have no test on magnets, and in our tests on 54 other crystals with direct gaps over 1.2 eV, it missed the refractive index measured below the gap by 3% on average."}, "notes": ["In a magnet one shift for all transitions is crude, and those within an ion's own shell, which colour many such crystals, are missing.", "The onsets share the error of HSE06's gap. In our tests on 44 magnetic insulators of 3d metals, HSE06 missed the measured gap, mostly an edge of absorption, by 0.7 eV on average, and was usually too wide.", "The remaining notes are on the crystal's structure and ground state.", "In our tests on oxides, the gap in r²SCAN with a U missed measured ones by 0.5 eV on average, and was about as often too wide as too narrow.", "r²SCAN+U can choose the wrong magnetic order, or give one to a crystal that really has none."], "caution": "Some of these results are doubtful; see the notes after them.", "structure": {"origin_choice": 2, "cell": {"a": 3.831, "c": 13.763}, "sites": [["Ca", "2c", 0.25, 0.25, 0.0934], ["Ca", "2c", 0.25, 0.25, 0.3376], ["Fe", "2c", 0.25, 0.25, 0.7945], ["O", "2c", 0.25, 0.25, 0.932], ["O", "4f", 0.75, 0.25, 0.2302], ["Cl", "2c", 0.25, 0.25, 0.5791]], "relaxed_in": "r²SCAN+U (U = 2.5 eV on Fe)", "starting_structure": "a measured one from the Crystallography Open Database"}, "values": {"refractive_index_at_long_wavelengths": 1.95, "electronic_permittivity": 3.82, "refractive_index_at_589_nm": 2.01, "refractive_index_at_589_nm_by_polarisation": {"across c": 2.03, "along c": 1.97}, "birefringence_at_long_wavelengths": 0.041, "birefringence_at_589_nm": 0.057, "abbe_number": 24, "onset_of_direct_absorption_at_1_per_μm_eV": 4.01, "onset_above_band_gap_eV": 0.13, "onset_of_direct_absorption_at_10_per_μm_eV": 4.15, "direct_absorption_at_589_nm_per_μm": 0, "efficiency_of_an_ideal_solar_cell_0.5_μm_thick_by_direct_absorption_percent": 0.0}, "measured": ["The measured optical gap is 2.19 eV, from a direct-gap Tauc fit, at an unstated temperature, by optical absorption, taken here to be of the form with space group P4/nmm (May et al., Physical Review Materials, 2025).", "A measured optical gap includes the effect of vibrations, which usually narrow it, by as much as 1 eV in the widest gaps. The exciton's binding lowers it too, and only some calculations include that. It can lie above a calculated one where the gap is indirect or forbidden, or where it is read from a Tauc plot, which depends on the kind of transition that is assumed."], "ground_state": {"method": "r²SCAN+U", "program": "dft", "energy_above_hull_meV_per_atom": 6, "magnetic_order": "antiferromagnetic"}, "notes_on_the_results": {"notes": ["Every transition is moved up by 1.06 eV, which makes the least direct gap 3.90 eV, as in HSE06. The band gap in HSE06 is 3.88 eV, and without phonons nothing is absorbed between the two.", "The transition across r²SCAN+U's least direct gap is forbidden or nearly so: its Kane energy 2|p|²/m is under 0.01 eV. The first transition at that point whose mean Kane energy is 1 eV or more lies 1.60 eV higher.", "Some polarisation reaches 1 per μm at 3.99 eV, and at 4.57 eV all of them do, a spread of 0.57 eV. By axis, it is first reached at 4.00 eV across c and 4.57 eV along c.", "Up to 11 eV, the mean ε₂, smoothed, has peaks of 2.0 at 4.3 eV, 3.8 at 5.6 eV and 5.7 at 9.2 eV.", "The order of its spins splits polarisations that the given structure makes alike, so the spread of the onsets is unsure, and the birefringence may owe something to that order."]}, "run_times": {"this_property": ["HSE06 single point with band energies (28 atoms, 16 k-points, bands at 4 k-points, spin-polarised): 58 s on 16 vCPUs (AMD EPYC).", "r²SCAN+U single point with independent-particle optics, 2 runs (28 atoms, 100 k-points, spin-polarised): 24 s (1 k-point for the optics, 105 empty bands) and 27 min (146 empty bands) on 16 vCPUs (AMD EPYC).", "Together these used 7.6 vCPU-hours."]}}